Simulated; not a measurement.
{"material": "amorphous Zr₁O₁.₇₁N₀.₁₉ on monolayer WSe₂", "family": "amorphous insulators on monolayer channels", "design": {"channel": "WSe2", "host": "Zr", "guest": null, "share": 0.4, "nitrogen": 0.1}, "what": "one periodic stack of amorphous Zr₁O₁.₇₁N₀.₁₉ and monolayer WSe₂, with two interfaces", "formula": "W12Zr41H8N8O74Se24", "method": "A stack is periodic, with one perfect trigonal prismatic sheet of 12 formula units between the two faces of a film of the insulator. The film was melted and quenched alone by the learned potential PET-MAD, with every mass set to 25 u, and four hydrogens on each face, which extra anions balance (two H₂O in an oxide). Restraints kept it within 21 Å, the anions apart, and each hydrogen on an anion near its face. That potential, with D3's dispersion, laid the sheet on the film and set the stack's height. Then r²SCAN+rVV10 relaxed its atoms for up to about eight steps at Γ, and r²SCAN at one other k-point lined up the sheet and the film's middle by the potentials at their atoms. The insulator's edges are medians over 6 cells of the glass alone, which PET-MAD quenched and r²SCAN relaxed. They are from PBE0 with 1/ε∞ of exact exchange, in one snapshot of PET-MAD's zero-point and 300 K vibrations. The sheet is cut from the 2H crystal, as r²SCAN+rVV10 relaxes that. Its edges are the free sheet's in HSE06, each moved as spin–orbit coupling moves r²SCAN's. The code is our DFT code, but for the crystal, the spin–orbit shifts and the glass's ε∞, which are VASP's.", "check_against_measurements": {"summary": "This method failed its check, against 20 barriers for holes by photoemission on MoS₂ and WS₂ of one or more layers. A change of insulator was 1.31 eV off (root mean square), where 0.5 was allowed and predicting no change gives 1.28. The values were 1.0 eV off, and the worst, one each of TiO₂ and ZnO, 2.5 eV. Three changes of channel on silica were 0.95 eV off, against 0.57. Six conduction edges by internal photoemission were from 0.4 eV too low to 1.4 eV too high. These figures are from before hydrogen was tethered to the anions in the melt. The channel's gap, which the barrier for electrons subtracts, is unchecked, as are the density, the permittivity and the bonds.", "properties": {}}, "caveats": ["The barriers rest on the dipoles of the film's faces, which the potential and the assumed amount of hydrogen set, and the standard errors leave that out. The potential feels no long-range field, and nothing keeps a film unpolarised. So a stack's barriers are for the film's middle, between faces whose own can differ by 2 eV. An insulator that is grown on a sheet may meet it quite differently, and its screening of the sheet's gap isn't included.", "A stack has a gap if r²SCAN gives it over 0.3 eV at its one k-point. The others are averaged in, and the mean is unsound if they are the majority.", "By our own rule, a cell is partly crystallised if its cations' strongest Bragg peak is over half a perfect crystal's. Glassy ones have 0.15 to 0.4 of it, and some lie between.", "The hybrid's gaps of these glasses can miss those of real films by about 2 eV either way. Silica's is 9.9 eV against a measured 8.9 (Afanas'ev and Stesmans, 2000).", "The quick quench leaves defects in some films, such as molecules of water, or silicon with under four anions."], "this_stack": {"electron_barrier_ev": 0.808, "hole_barrier_ev": 2.165, "r2scan_gap_at_one_k_point_ev": 2.314}, "mean_of_all_stacks": {"electron_barrier_ev": 0.784, "hole_barrier_ev": 2.19, "percent_with_a_gap": 100.0}, "partly_crystallised": false, "strongest_bragg_peak_of_the_cations": 0.28, "closest_pair_across_without_hydrogen": {"atoms": "Se–O", "angstrom": 3.21}, "hydrogens_on_no_anion": 0, "oxygens_with_two_or_more_hydrogens": 0, "quench_ps": 14.1, "structure_from_learned_potential": {"lattice_angstrom": [[11.424, 0.0, 0.0], [-5.712, 9.894, 0.0], [0.0, 0.0, 26.348]], "sites_fractional": [["W", 0.1652, 0.6759, 0.0626], ["Se", 0.832, 0.3427, 0.0003], ["Se", 0.8318, 0.3423, 0.126], ["W", 0.3315, 0.0088, 0.0623], ["Se", 0.9982, 0.6752, 0.9995], ["Se", 0.9987, 0.6762, 0.1259], ["W", 0.1654, 0.1755, 0.0624], ["Se", 0.8317, 0.842, 0.9992], ["Se", 0.8316, 0.842, 0.1254], ["W", 0.3301, 0.5076, 0.0624], ["Se", 0.9985, 0.1759, 0.9995], ["Se", 0.9985, 0.1755, 0.1254], ["W", 0.4982, 0.8443, 0.0623], ["Se", 0.1646, 0.5087, 0.9994], ["Se", 0.1651, 0.5093, 0.126], ["W", 0.4985, 0.3424, 0.0624], ["Se", 0.165, 0.0088, 0.9991], ["Se", 0.1652, 0.0089, 0.1256], ["W", 0.666, 0.6755, 0.0623], ["Se", 0.3319, 0.3423, 0.9993], ["Se", 0.3317, 0.3422, 0.1255], ["W", 0.8313, 0.0086, 0.0625], ["Se", 0.4978, 0.6762, 0.0002], ["Se", 0.4979, 0.6759, 0.1243], ["W", 0.6646, 0.1753, 0.0627], ["Se", 0.3314, 0.8424, 0.9991], ["Se", 0.3316, 0.8429, 0.1257], ["W", 0.8318, 0.5095, 0.063], ["Se", 0.4987, 0.1757, 0.9992], ["Se", 0.4979, 0.1757, 0.1255], ["W", 0.9987, 0.8423, 0.0624], ["Se", 0.6658, 0.5087, 0.9995], ["Se", 0.6645, 0.5091, 0.1257], ["W", 0.999, 0.3428, 0.0628], ["Se", 0.6655, 0.0097, 0.9993], ["Se", 0.665, 0.0091, 0.1256], ["O", 0.5906, 0.6063, 0.8931], ["Zr", 0.1915, 0.9042, 0.3984], ["Zr", 0.6779, 0.7672, 0.5225], ["O", 0.1389, 0.8148, 0.4731], ["O", 0.8599, 0.5904, 0.4222], ["Zr", 0.5466, 0.138, 0.3719], ["N", 0.2638, 0.787, 0.6662], ["O", 0.2637, 0.3827, 0.5628], ["O", 0.6258, 0.6166, 0.3489], ["O", 0.8646, 0.202, 0.5536], ["Zr", 0.5222, 0.2029, 0.56], ["O", 0.9096, 0.9994, 0.6803], ["O", 0.8888, 0.4445, 0.2744], ["O", 0.0936, 0.8896, 0.5893], ["N", 0.7423, 0.886, 0.5855], ["O", 0.3922, 0.43, 0.3119], ["O", 0.6154, 0.5926, 0.6531], ["O", 0.7132, 0.4361, 0.6982], ["Zr", 0.705, 0.0456, 0.5996], ["O", 0.8576, 0.7637, 0.4986], ["O", 0.9049, 0.3915, 0.4335], ["O", 0.0672, 0.387, 0.5095], ["Zr", 0.7998, 0.7162, 0.3888], ["O", 0.3648, 0.8456, 0.4209], ["Zr", 0.467, 0.4803, 0.4007], ["O", 0.4808, 0.6348, 0.5512], ["Zr", 0.9636, 0.4425, 0.5698], ["O", 0.6443, 0.6084, 0.4465], ["N", 0.066, 0.4473, 0.3522], ["Zr", 0.4694, 0.4727, 0.5919], ["O", 0.6065, 0.0773, 0.5408], ["Zr", 0.3332, 0.6988, 0.6117], ["Zr", 0.2635, 0.6441, 0.3721], ["N", 0.3728, 0.5595, 0.647], ["O", 0.6606, 0.107, 0.6638], ["O", 0.1869, 0.322, 0.7241], ["Zr", 0.4559, 0.9882, 0.6718], ["O", 0.5758, 0.3646, 0.6159], ["O", 0.4863, 0.4443, 0.7428], ["O", 0.815, 0.3718, 0.6236], ["O", 0.9655, 0.6132, 0.6092], ["Zr", 0.2269, 0.7111, 0.7434], ["N", 0.3993, 0.0965, 0.6212], ["O", 0.0037, 0.2655, 0.8015], ["O", 0.8922, 0.1601, 0.4403], ["O", 0.6824, 0.5832, 0.5593], ["Zr", 0.0521, 0.2018, 0.5367], ["O", 0.117, 0.703, 0.3778], ["O", 0.0814, 0.1835, 0.6131], ["Zr", 0.4905, 0.6086, 0.711], ["O", 0.0001, 0.8831, 0.3837], ["O", 0.2975, 0.5984, 0.2983], ["Zr", 0.2184, 0.0976, 0.6181], ["O", 0.1826, 0.8441, 0.7757], ["Zr", 0.3212, 0.233, 0.4772], ["O", 0.3923, 0.0773, 0.5029], ["O", 0.8145, 0.3158, 0.8734], ["Zr", 0.9863, 0.1432, 0.733], ["O", 0.7979, 0.0436, 0.764], ["O", 0.417, 0.1371, 0.7282], ["O", 0.1376, 0.5633, 0.8073], ["O", 0.5691, 0.6963, 0.7904], ["O", 0.149, 0.9737, 0.6826], ["Zr", 0.7665, 0.2103, 0.4786], ["N", 0.1485, 0.5169, 0.6002], ["Zr", 0.0549, 0.9071, 0.5148], ["O", 0.6935, 0.3313, 0.5097], ["O", 0.6003, 0.7155, 0.2405], ["Zr", 0.1835, 0.3738, 0.3145], ["Zr", 0.4889, 0.6288, 0.2998], ["O", 0.4561, 0.3282, 0.5339], ["O", 0.0955, 0.0789, 0.7737], ["N", 0.9307, 0.5606, 0.5187], ["Zr", 0.1972, 0.4175, 0.7898], ["Zr", 0.0363, 0.6107, 0.456], ["Zr", 0.8882, 0.4674, 0.3487], ["N", 0.6028, 0.0793, 0.438], ["O", 0.6324, 0.012, 0.8337], ["O", 0.7788, 0.2898, 0.7613], ["Zr", 0.9951, 0.0525, 0.4182], ["O", 0.4467, 0.3011, 0.4159], ["Zr", 0.749, 0.5307, 0.4936], ["Zr", 0.6066, 0.8898, 0.7767], ["O", 0.343, 0.0427, 0.3603], ["Zr", 0.7739, 0.8253, 0.6555], ["O", 0.381, 0.4612, 0.4708], ["Zr", 0.1813, 0.3772, 0.6455], ["O", 0.698, 0.3195, 0.3578], ["O", 0.3308, 0.4161, 0.8347], ["O", 0.6268, 0.418, 0.8284], ["O", 0.5026, 0.894, 0.6147], ["O", 0.1025, 0.3061, 0.248], ["O", 0.9804, 0.2982, 0.6828], ["Zr", 0.7648, 0.5356, 0.6291], ["O", 0.5875, 0.8523, 0.4802], ["Zr", 0.2835, 0.5342, 0.5133], ["O", 0.4795, 0.7249, 0.3689], ["O", 0.2796, 0.4653, 0.3874], ["Zr", 0.5061, 0.3197, 0.6931], ["O", 0.1882, 0.114, 0.5414], ["Zr", 0.7982, 0.1922, 0.8174], ["O", 0.6279, 0.8109, 0.7017], ["O", 0.4436, 0.8837, 0.7433], ["Zr", 0.8757, 0.3922, 0.7006], ["O", 0.3257, 0.7391, 0.5318], ["O", 0.8761, 0.725, 0.6684], ["Zr", 0.0641, 0.352, 0.4211], ["Zr", 0.2193, 0.0208, 0.7525], ["Zr", 0.0721, 0.7674, 0.6525], ["O", 0.0309, 0.5905, 0.7113], ["O", 0.3169, 0.5932, 0.747], ["O", 0.1475, 0.2437, 0.4636], ["O", 0.9534, 0.0148, 0.4994], ["O", 0.7854, 0.8959, 0.3996], ["O", 0.5978, 0.0121, 0.3417], ["O", 0.0769, 0.2073, 0.3666], ["Zr", 0.436, 0.9212, 0.4907], ["Zr", 0.5315, 0.5186, 0.8274], ["O", 0.1929, 0.5699, 0.4475], ["O", 0.34, 0.3028, 0.6476], ["Zr", 0.6128, 0.9102, 0.4002], ["O", 0.8638, 0.6365, 0.3276], ["O", 0.1682, 0.0401, 0.4462], ["H", 0.0687, 0.2682, 0.2151], ["H", 0.8334, 0.6305, 0.2932], ["H", 0.6062, 0.7371, 0.205], ["H", 0.9441, 0.4125, 0.2591], ["H", 0.8153, 0.3278, 0.9096], ["H", 0.6879, 0.3911, 0.8423], ["H", 0.5711, 0.6499, 0.9202], ["H", 0.0556, 0.5436, 0.8246]]}, "structure_after_r2scan": {"lattice_angstrom": [[11.424, 0.0, 0.0], [-5.712, 9.894, 0.0], [0.0, 0.0, 26.348]], "sites_fractional": [["W", 0.1224, 0.6816, 0.0629], ["Se", 0.7889, 0.3492, 0.0006], ["Se", 0.7891, 0.3484, 0.1264], ["W", 0.289, 0.0154, 0.0628], ["Se", 0.9555, 0.6815, 0.9995], ["Se", 0.9564, 0.6825, 0.1265], ["W", 0.1229, 0.182, 0.0627], ["Se", 0.7888, 0.8483, 0.9994], ["Se", 0.7891, 0.8486, 0.1256], ["W", 0.2884, 0.5147, 0.0626], ["Se", 0.9558, 0.1822, 0.9994], ["Se", 0.9558, 0.1817, 0.126], ["W", 0.4559, 0.849, 0.0626], ["Se", 0.122, 0.5151, 0.9992], ["Se", 0.1229, 0.5155, 0.1264], ["W", 0.4564, 0.3489, 0.0628], ["Se", 0.1226, 0.0153, 0.9993], ["Se", 0.1226, 0.0154, 0.1262], ["W", 0.6219, 0.6807, 0.0627], ["Se", 0.2897, 0.3486, 0.9992], ["Se", 0.2894, 0.3489, 0.1262], ["W", 0.7885, 0.0153, 0.0627], ["Se", 0.4554, 0.6817, 0.9994], ["Se", 0.4547, 0.6815, 0.1258], ["W", 0.6219, 0.181, 0.063], ["Se", 0.2888, 0.8485, 0.9994], ["Se", 0.2892, 0.8487, 0.1261], ["W", 0.7889, 0.516, 0.0633], ["Se", 0.4561, 0.1821, 0.9994], ["Se", 0.4556, 0.1818, 0.1263], ["W", 0.9563, 0.8486, 0.0627], ["Se", 0.6229, 0.5148, 0.9994], ["Se", 0.622, 0.5151, 0.1266], ["W", 0.9566, 0.3491, 0.0631], ["Se", 0.6225, 0.0155, 0.9991], ["Se", 0.6221, 0.0147, 0.1264], ["O", 0.5981, 0.6339, 0.892], ["Zr", 0.1883, 0.8999, 0.3951], ["Zr", 0.6957, 0.7713, 0.5213], ["O", 0.1623, 0.8218, 0.4711], ["O", 0.8908, 0.602, 0.4228], ["Zr", 0.5552, 0.147, 0.3752], ["N", 0.2713, 0.7825, 0.665], ["O", 0.2767, 0.3853, 0.5614], ["O", 0.6351, 0.6118, 0.3476], ["O", 0.875, 0.1992, 0.5534], ["Zr", 0.534, 0.2028, 0.5599], ["O", 0.9232, 0.9978, 0.6806], ["O", 0.8956, 0.4428, 0.278], ["O", 0.1001, 0.8888, 0.5894], ["N", 0.7531, 0.8818, 0.5859], ["O", 0.4065, 0.4178, 0.3114], ["O", 0.6247, 0.5885, 0.6538], ["O", 0.7235, 0.4322, 0.6993], ["Zr", 0.7106, 0.0379, 0.5986], ["O", 0.8705, 0.7658, 0.4942], ["O", 0.9238, 0.3963, 0.4334], ["O", 0.0831, 0.3933, 0.5113], ["Zr", 0.8084, 0.7135, 0.3887], ["O", 0.3983, 0.8323, 0.4228], ["Zr", 0.4816, 0.4618, 0.3953], ["O", 0.499, 0.627, 0.5454], ["Zr", 0.9749, 0.4411, 0.5708], ["O", 0.6579, 0.5907, 0.4431], ["N", 0.0819, 0.443, 0.3514], ["Zr", 0.4828, 0.471, 0.5917], ["O", 0.6178, 0.0781, 0.5398], ["Zr", 0.3328, 0.6889, 0.6106], ["Zr", 0.2822, 0.6391, 0.3689], ["N", 0.3859, 0.5587, 0.6444], ["O", 0.6665, 0.0964, 0.6632], ["O", 0.2, 0.3121, 0.7265], ["Zr", 0.4611, 0.9831, 0.6696], ["O", 0.5863, 0.3617, 0.6166], ["O", 0.5013, 0.4496, 0.7445], ["O", 0.8259, 0.3686, 0.6248], ["O", 0.9741, 0.6124, 0.6096], ["Zr", 0.2337, 0.7063, 0.7428], ["N", 0.4071, 0.0917, 0.6193], ["O", 0.0161, 0.2606, 0.8039], ["O", 0.9009, 0.16, 0.4399], ["O", 0.7037, 0.5826, 0.5595], ["Zr", 0.0645, 0.2046, 0.5375], ["O", 0.1402, 0.7032, 0.3779], ["O", 0.0948, 0.1858, 0.6136], ["Zr", 0.5, 0.6097, 0.7106], ["O", 0.006, 0.8855, 0.3798], ["O", 0.3073, 0.5813, 0.2945], ["Zr", 0.2285, 0.0968, 0.6185], ["O", 0.1929, 0.8417, 0.7748], ["Zr", 0.3312, 0.2265, 0.4769], ["O", 0.4022, 0.0752, 0.5028], ["O", 0.8309, 0.3172, 0.8744], ["Zr", 0.9964, 0.1367, 0.7353], ["O", 0.807, 0.0423, 0.7646], ["O", 0.4293, 0.138, 0.7272], ["O", 0.1464, 0.5603, 0.8067], ["O", 0.5704, 0.6972, 0.7896], ["O", 0.1643, 0.9743, 0.6831], ["Zr", 0.7767, 0.2097, 0.4791], ["N", 0.1445, 0.5044, 0.6103], ["Zr", 0.0682, 0.9072, 0.5143], ["O", 0.7135, 0.3366, 0.5119], ["O", 0.6163, 0.7013, 0.2371], ["Zr", 0.1969, 0.3653, 0.3135], ["Zr", 0.5015, 0.6193, 0.2957], ["O", 0.4647, 0.3242, 0.5342], ["O", 0.1021, 0.068, 0.7754], ["N", 0.9558, 0.5705, 0.5192], ["Zr", 0.2066, 0.4137, 0.7905], ["Zr", 0.0645, 0.6152, 0.4579], ["Zr", 0.9049, 0.47, 0.3526], ["N", 0.609, 0.0809, 0.4399], ["O", 0.6404, 0.0132, 0.8335], ["O", 0.7947, 0.2931, 0.7632], ["Zr", 0.9965, 0.0476, 0.419], ["O", 0.4541, 0.2796, 0.4134], ["Zr", 0.7736, 0.536, 0.4929], ["Zr", 0.6143, 0.8922, 0.7762], ["O", 0.3504, 0.0303, 0.3616], ["Zr", 0.7861, 0.8242, 0.6565], ["O", 0.398, 0.4469, 0.4661], ["Zr", 0.1925, 0.3735, 0.6492], ["O", 0.7108, 0.3301, 0.3639], ["O", 0.3422, 0.42, 0.8363], ["O", 0.6341, 0.4236, 0.8391], ["O", 0.5053, 0.8885, 0.6109], ["O", 0.1077, 0.2844, 0.2497], ["O", 0.9923, 0.2935, 0.6887], ["Zr", 0.775, 0.5332, 0.6297], ["O", 0.6076, 0.8598, 0.4822], ["Zr", 0.3073, 0.5269, 0.5078], ["O", 0.495, 0.7341, 0.3573], ["O", 0.3016, 0.4648, 0.3846], ["Zr", 0.5184, 0.3228, 0.6947], ["O", 0.1985, 0.1126, 0.5411], ["Zr", 0.8114, 0.1923, 0.8188], ["O", 0.6383, 0.8107, 0.701], ["O", 0.4498, 0.8802, 0.742], ["Zr", 0.8897, 0.3922, 0.7014], ["O", 0.3289, 0.7228, 0.5303], ["O", 0.8847, 0.7213, 0.6701], ["Zr", 0.0765, 0.3492, 0.42], ["Zr", 0.2328, 0.0198, 0.7539], ["Zr", 0.0796, 0.7669, 0.6532], ["O", 0.039, 0.5921, 0.7116], ["O", 0.3189, 0.5838, 0.7435], ["O", 0.1591, 0.2451, 0.465], ["O", 0.9636, 0.0147, 0.5005], ["O", 0.7882, 0.8886, 0.4005], ["O", 0.6129, 0.0265, 0.3433], ["O", 0.0884, 0.2034, 0.3681], ["Zr", 0.4477, 0.9174, 0.4917], ["Zr", 0.5416, 0.525, 0.8294], ["O", 0.2125, 0.5631, 0.4445], ["O", 0.3525, 0.3027, 0.6477], ["Zr", 0.6139, 0.9105, 0.3984], ["O", 0.8768, 0.6357, 0.3289], ["O", 0.1713, 0.0363, 0.4455], ["H", 0.0547, 0.2347, 0.221], ["H", 0.8446, 0.6216, 0.2943], ["H", 0.6592, 0.7491, 0.2065], ["H", 0.9453, 0.4069, 0.2611], ["H", 0.8257, 0.3387, 0.9092], ["H", 0.6999, 0.3951, 0.8435], ["H", 0.5905, 0.7106, 0.9021], ["H", 0.0654, 0.5401, 0.8251]]}, "definitions": "The barrier for holes is the channel's valence edge less the insulator's, and that for electrons is the insulator's conduction edge less the channel's. By our own rule, the glass's valence edge passes over one filled level for every 20 anions, which in oxides usually puts it 0.2 to 0.7 eV under the highest, and with nitrogen can put it further. Its conduction edge passes over up to as many empty levels that are spread over fewer than ten atoms.", "run_times": ["r²SCAN and HSE06 on the channel in our DFT code, 2 runs (3 to 12 atoms): 24 to 45 s each on 16 vCPUs (AMD EPYC, Intel Xeon).", "melt, quench and vibrations of the glass with PET-MAD, 6 runs (99 atoms): 1,173 to 2,043 s each on 4 vCPUs (AMD EPYC, Intel Xeon).", "r²SCAN relaxation of the glass in our DFT code, 6 runs (99 atoms): 108 to 392 s each on 16 vCPUs (AMD EPYC).", "levels of the glass in our DFT code, once with HSE06 and twice with dielectric-dependent PBE0, 6 runs (99 atoms): 217 to 528 s each on 16 vCPUs (AMD EPYC, Intel Xeon).", "melt and quench of the film with PET-MAD, 16 runs (131 atoms): 1,052 to 2,752 s each on 4 vCPUs (AMD EPYC, Intel Xeon).", "relaxation of the sheet on the film with PET-MAD and D3, 16 runs (167 atoms): 321 to 885 s each on 4 vCPUs (AMD EPYC, Intel Xeon).", "r²SCAN+rVV10 relaxation of the stack in our DFT code, 16 runs (167 atoms): 103 to 234 s each on 16 vCPUs (AMD EPYC, Intel Xeon)."]}